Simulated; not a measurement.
{"formula": "MnFeP4O12", "space_group": "C2/c", "property": "infrared spectrum", "method": {"name": "r²SCAN+U (U = 1.7 eV on Mn and 2.5 eV on Fe), from the harmonic vibrations at Γ and the Born charges, with those charges from Berry phases, and with the electronic permittivity in HSE06", "program": "dft", "known_error": "In our tests of r²SCAN on 200 measured infrared and Raman lines of 41 crystals, half of the frequencies were within 1.6% and nine in ten within 7%, soft ones worst, but no intensity was compared with a measurement; none of those tests was on a magnet."}, "notes": ["In our tests HSE06's electronic permittivity was 5% below the measured one in MnO, and 7 to 25% below PBEsol+U's in four oxides.", "By symmetry, the optical modes are 25Ag + 26Bg, seen in Raman spectra alone; and 27Au + 27Bu, seen in infrared spectra alone.", "Only a few kinds of bond are examined in naming a mode's motion, so it may also stretch others.", "The lines are at their harmonic, transverse frequencies. Stability away from Γ wasn't calculated. Intensities are areas, averaged over directions and for a mole of the formula as it's written. A relative one has the largest as 100, and is null where symmetry forbids the line. Brackets give the direction of the field that is absorbed. Only the main shares of the kinetic energy are given.", "The remaining notes are on the crystal's structure and ground state.", "In our tests on oxides, the gap in r²SCAN with a U missed measured ones by 0.5 eV on average, and was about as often too wide as too narrow.", "r²SCAN+U can choose the wrong magnetic order, or give one to a crystal that really has none."], "caution": "Some of these results are doubtful; see the notes after them.", "structure": {"cell": {"a": 12.066, "b": 8.459, "c": 10.008, "beta": 119.17}, "sites": [["Mn", "4e", 0, 0.5479, 0.25], ["Fe", "4c", 0.25, 0.25, 0], ["P", "8f", 0.0086, 0.232, 0.476], ["P", "8f", 0.194, 0.0043, 0.6977], ["O", "8f", 0.0393, 0.3722, 0.4135], ["O", "8f", 0.0471, 0.2538, 0.9193], ["O", "8f", 0.0826, 0.1183, 0.163], ["O", "8f", 0.1342, 0.1271, 0.5594], ["O", "8f", 0.2031, 0.4207, 0.8183], ["O", "8f", 0.2285, 0.0808, 0.8453]], "relaxed_in": "r²SCAN+U (U = 1.7 eV on Mn and 2.5 eV on Fe)", "starting_structure": "a guess, made by putting other elements into another crystal's structure, and relaxing or resizing it with learned potentials"}, "values": {"infrared_active_lines": 54, "strongest_line_cm-1": 992, "its_intensity_km_per_mol": 2217, "total_intensity_km_per_mol": 13121, "highest_polar_longitudinal_frequency_cm-1": 1358, "lines": [{"frequency_cm-1": 54, "symmetry": "Ag", "relative_intensity": null, "raman_active": true, "kinetic_energy": "O 95%", "motion": "bends P₄O₁₂ groups"}, {"frequency_cm-1": 62, "symmetry": "Bg", "relative_intensity": null, "raman_active": true, "kinetic_energy": "O 88%", "motion": "bends P₄O₁₂ groups"}, {"frequency_cm-1": 82, "symmetry": "Ag", "relative_intensity": null, "raman_active": true, "kinetic_energy": "O 71%, P 26%", "motion": "turns P₄O₁₂ groups"}, {"frequency_cm-1": 84, "symmetry": "Bu (⊥ b)", "relative_intensity": 0, "raman_active": false, "kinetic_energy": "O 70%, P 26%"}, {"frequency_cm-1": 94, "symmetry": "Au (∥ b)", "relative_intensity": 0, "raman_active": false, "kinetic_energy": "O 46%, P 29%, Fe 23%", "motion": "shifts P₄O₁₂ groups"}, {"frequency_cm-1": 102, "symmetry": "Bg", "relative_intensity": null, "raman_active": true, "kinetic_energy": "O 67%, P 26%", "motion": "turns P₄O₁₂ groups"}, {"frequency_cm-1": 115, "symmetry": "Bg", "relative_intensity": null, "raman_active": true, "kinetic_energy": "O 67%, P 18%", "motion": "turns P₄O₁₂ groups"}, {"frequency_cm-1": 118, "symmetry": "Au (∥ b)", "relative_intensity": 0, "raman_active": false, "kinetic_energy": "O 54%, P 26%, Fe 20%"}, {"frequency_cm-1": 123, "symmetry": "Au (∥ b)", "relative_intensity": 0, "raman_active": false, "kinetic_energy": "O 69%, P 17%", "motion": "bends P₄O₁₂ groups"}, {"frequency_cm-1": 127, "symmetry": "Bu (⊥ b)", "relative_intensity": 0, "raman_active": false, "kinetic_energy": "O 43%, Fe 22%, Mn 21%"}, {"frequency_cm-1": 137, "symmetry": "Ag", "relative_intensity": null, "raman_active": true, "kinetic_energy": "O 49%, Mn 30%, P 21%", "motion": "turns P₄O₁₂ groups"}, {"frequency_cm-1": 141, "symmetry": "Bg", "relative_intensity": null, "raman_active": true, "kinetic_energy": "O 43%, Mn 40%, P 17%"}, {"frequency_cm-1": 149, "symmetry": "Bu (⊥ b)", "relative_intensity": 4, "raman_active": false, "kinetic_energy": "O 41%, Mn 35%, Fe 17%"}, {"frequency_cm-1": 152, "symmetry": "Bu (⊥ b)", "relative_intensity": 0, "raman_active": false, "kinetic_energy": "O 51%, Fe 34%"}, {"frequency_cm-1": 158, "symmetry": "Bg", "relative_intensity": null, "raman_active": true, "kinetic_energy": "O 50%, Mn 39%"}, {"frequency_cm-1": 159, "symmetry": "Au (∥ b)", "relative_intensity": 0, "raman_active": false, "kinetic_energy": "O 48%, Mn 28%, Fe 16%"}, {"frequency_cm-1": 165, "symmetry": "Ag", "relative_intensity": null, "raman_active": true, "kinetic_energy": "O 59%, P 22%, Mn 20%"}, {"frequency_cm-1": 177, "symmetry": "Bu (⊥ b)", "relative_intensity": 2, "raman_active": false, "kinetic_energy": "O 45%, Mn 33%"}, {"frequency_cm-1": 178, "symmetry": "Au (∥ b)", "relative_intensity": 0, "raman_active": false, "kinetic_energy": "O 49%, Fe 36%"}, {"frequency_cm-1": 179, "symmetry": "Bg", "relative_intensity": null, "raman_active": true, "kinetic_energy": "O 63%, Mn 22%", "motion": "bends P₄O₁₂ groups"}, {"frequency_cm-1": 195, "symmetry": "Ag", "relative_intensity": null, "raman_active": true, "kinetic_energy": "O 60%, Mn 30%"}, {"frequency_cm-1": 200, "symmetry": "Au (∥ b)", "relative_intensity": 2, "raman_active": false, "kinetic_energy": "O 64%, Fe 26%", "motion": "bends P₄O₁₂ groups"}, {"frequency_cm-1": 203, "symmetry": "Bu (⊥ b)", "relative_intensity": 1, "raman_active": false, "kinetic_energy": "O 49%, Mn 30%"}, {"frequency_cm-1": 203, "symmetry": "Bg", "relative_intensity": null, "raman_active": true, "kinetic_energy": "O 62%, Mn 26%"}, {"frequency_cm-1": 207, "symmetry": "Ag", "relative_intensity": null, "raman_active": true, "kinetic_energy": "O 82%, P 17%", "motion": "bends P₄O₁₂ groups"}, {"frequency_cm-1": 210, "symmetry": "Bu (⊥ b)", "relative_intensity": 5, "raman_active": false, "kinetic_energy": "Fe 56%, O 25%"}, {"frequency_cm-1": 218, "symmetry": "Ag", "relative_intensity": null, "raman_active": true, "kinetic_energy": "O 74%, P 25%", "motion": "bends P₄O₁₂ groups"}, {"frequency_cm-1": 220, "symmetry": "Au (∥ b)", "relative_intensity": 0, "raman_active": false, "kinetic_energy": "Fe 66%, O 28%"}, {"frequency_cm-1": 226, "symmetry": "Bu (⊥ b)", "relative_intensity": 12, "raman_active": false, "kinetic_energy": "Fe 53%, O 27%, Mn 18%"}, {"frequency_cm-1": 237, "symmetry": "Bg", "relative_intensity": null, "raman_active": true, "kinetic_energy": "O 62%, Mn 27%", "motion": "bends P₄O₁₂ groups"}, {"frequency_cm-1": 237, "symmetry": "Au (∥ b)", "relative_intensity": 10, "raman_active": false, "kinetic_energy": "O 50%, Mn 25%, Fe 19%"}, {"frequency_cm-1": 252, "symmetry": "Bu (⊥ b)", "relative_intensity": 10, "raman_active": false, "kinetic_energy": "O 68%, Fe 25%", "motion": "bends P₄O₁₂ groups"}, {"frequency_cm-1": 256, "symmetry": "Au (∥ b)", "relative_intensity": 0, "raman_active": false, "kinetic_energy": "O 49%, Fe 35%"}, {"frequency_cm-1": 268, "symmetry": "Bg", "relative_intensity": null, "raman_active": true, "kinetic_energy": "O 77%, P 18%", "motion": "bends P₄O₁₂ groups"}, {"frequency_cm-1": 273, "symmetry": "Ag", "relative_intensity": null, "raman_active": true, "kinetic_energy": "O 75%, P 18%", "motion": "bends P₄O₁₂ groups"}, {"frequency_cm-1": 291, "symmetry": "Bu (⊥ b)", "relative_intensity": 0, "raman_active": false, "kinetic_energy": "O 84%", "motion": "bends P₄O₁₂ groups"}, {"frequency_cm-1": 302, "symmetry": "Au (∥ b)", "relative_intensity": 7, "raman_active": false, "kinetic_energy": "O 84%", "motion": "bends P₄O₁₂ groups"}, {"frequency_cm-1": 310, "symmetry": "Bg", "relative_intensity": null, "raman_active": true, "kinetic_energy": "O 86%", "motion": "bends P₄O₁₂ groups"}, {"frequency_cm-1": 311, "symmetry": "Bu (⊥ b)", "relative_intensity": 2, "raman_active": false, "kinetic_energy": "O 91%", "motion": "bends P₄O₁₂ groups"}, {"frequency_cm-1": 321, "symmetry": "Au (∥ b)", "relative_intensity": 0, "raman_active": false, "kinetic_energy": "O 91%", "motion": "bends P₄O₁₂ groups"}, {"frequency_cm-1": 322, "symmetry": "Au (∥ b)", "relative_intensity": 2, "raman_active": false, "kinetic_energy": "O 91%", "motion": "bends P₄O₁₂ groups"}, {"frequency_cm-1": 328, "symmetry": "Ag", "relative_intensity": null, "raman_active": true, "kinetic_energy": "O 92%", "motion": "bends P₄O₁₂ groups"}, {"frequency_cm-1": 328, "symmetry": "Bu (⊥ b)", "relative_intensity": 0, "raman_active": false, "kinetic_energy": "O 91%", "motion": "bends P₄O₁₂ groups"}, {"frequency_cm-1": 333, "symmetry": "Ag", "relative_intensity": null, "raman_active": true, "kinetic_energy": "O 91%", "motion": "bends P₄O₁₂ groups"}, {"frequency_cm-1": 339, "symmetry": "Bg", "relative_intensity": null, "raman_active": true, "kinetic_energy": "O 82%", "motion": "bends P₄O₁₂ groups"}, {"frequency_cm-1": 367, "symmetry": "Au (∥ b)", "relative_intensity": 0, "raman_active": false, "kinetic_energy": "O 84%", "motion": "bends P₄O₁₂ groups"}, {"frequency_cm-1": 368, "symmetry": "Bu (⊥ b)", "relative_intensity": 2, "raman_active": false, "kinetic_energy": "O 82%", "motion": "bends P₄O₁₂ groups"}, {"frequency_cm-1": 375, "symmetry": "Ag", "relative_intensity": null, "raman_active": true, "kinetic_energy": "O 79%, P 20%", "motion": "bends P₄O₁₂ groups"}, {"frequency_cm-1": 376, "symmetry": "Bg", "relative_intensity": null, "raman_active": true, "kinetic_energy": "O 78%, P 20%", "motion": "bends P₄O₁₂ groups"}, {"frequency_cm-1": 386, "symmetry": "Bu (⊥ b)", "relative_intensity": 2, "raman_active": false, "kinetic_energy": "O 85%", "motion": "bends P₄O₁₂ groups"}, {"frequency_cm-1": 394, "symmetry": "Ag", "relative_intensity": null, "raman_active": true, "kinetic_energy": "O 72%, P 24%", "motion": "bends P₄O₁₂ groups"}, {"frequency_cm-1": 395, "symmetry": "Au (∥ b)", "relative_intensity": 0, "raman_active": false, "kinetic_energy": "O 91%", "motion": "bends P₄O₁₂ groups"}, {"frequency_cm-1": 407, "symmetry": "Bg", "relative_intensity": null, "raman_active": true, "kinetic_energy": "O 76%, P 23%", "motion": "bends P₄O₁₂ groups"}, {"frequency_cm-1": 420, "symmetry": "Bg", "relative_intensity": null, "raman_active": true, "kinetic_energy": "O 91%", "motion": "bends P₄O₁₂ groups"}, {"frequency_cm-1": 434, "symmetry": "Ag", "relative_intensity": null, "raman_active": true, "kinetic_energy": "O 96%", "motion": "bends P₄O₁₂ groups"}, {"frequency_cm-1": 444, "symmetry": "Bg", "relative_intensity": null, "raman_active": true, "kinetic_energy": "O 55%, P 45%", "motion": "bends P₄O₁₂ groups"}, {"frequency_cm-1": 446, "symmetry": "Ag", "relative_intensity": null, "raman_active": true, "kinetic_energy": "O 55%, P 45%", "motion": "bends P₄O₁₂ groups"}, {"frequency_cm-1": 455, "symmetry": "Bu (⊥ b)", "relative_intensity": 2, "raman_active": false, "kinetic_energy": "O 55%, P 40%", "motion": "bends P₄O₁₂ groups"}, {"frequency_cm-1": 457, "symmetry": "Au (∥ b)", "relative_intensity": 3, "raman_active": false, "kinetic_energy": "O 55%, P 42%", "motion": "bends P₄O₁₂ groups"}, {"frequency_cm-1": 490, "symmetry": "Bu (⊥ b)", "relative_intensity": 26, "raman_active": false, "kinetic_energy": "O 70%, P 28%", "motion": "bends P₄O₁₂ groups"}, {"frequency_cm-1": 497, "symmetry": "Ag", "relative_intensity": null, "raman_active": true, "kinetic_energy": "O 70%, P 29%", "motion": "bends P₄O₁₂ groups"}, {"frequency_cm-1": 499, "symmetry": "Au (∥ b)", "relative_intensity": 31, "raman_active": false, "kinetic_energy": "O 63%, P 35%", "motion": "bends P₄O₁₂ groups"}, {"frequency_cm-1": 519, "symmetry": "Bu (⊥ b)", "relative_intensity": 4, "raman_active": false, "kinetic_energy": "O 70%, P 29%", "motion": "bends P₄O₁₂ groups"}, {"frequency_cm-1": 519, "symmetry": "Au (∥ b)", "relative_intensity": 3, "raman_active": false, "kinetic_energy": "O 93%", "motion": "bends P₄O₁₂ groups"}, {"frequency_cm-1": 526, "symmetry": "Bg", "relative_intensity": null, "raman_active": true, "kinetic_energy": "O 74%, P 25%", "motion": "bends P₄O₁₂ groups"}, {"frequency_cm-1": 529, "symmetry": "Bu (⊥ b)", "relative_intensity": 12, "raman_active": false, "kinetic_energy": "O 81%, P 18%", "motion": "bends P₄O₁₂ groups"}, {"frequency_cm-1": 553, "symmetry": "Au (∥ b)", "relative_intensity": 2, "raman_active": false, "kinetic_energy": "O 69%, P 28%", "motion": "bends P₄O₁₂ groups"}, {"frequency_cm-1": 558, "symmetry": "Ag", "relative_intensity": null, "raman_active": true, "kinetic_energy": "O 77%, P 23%", "motion": "bends P₄O₁₂ groups"}, {"frequency_cm-1": 561, "symmetry": "Bg", "relative_intensity": null, "raman_active": true, "kinetic_energy": "O 81%, P 18%", "motion": "bends P₄O₁₂ groups"}, {"frequency_cm-1": 571, "symmetry": "Au (∥ b)", "relative_intensity": 2, "raman_active": false, "kinetic_energy": "O 65%, P 33%", "motion": "bends P₄O₁₂ groups"}, {"frequency_cm-1": 577, "symmetry": "Bu (⊥ b)", "relative_intensity": 0, "raman_active": false, "kinetic_energy": "O 68%, P 30%", "motion": "bends P₄O₁₂ groups"}, {"frequency_cm-1": 592, "symmetry": "Bg", "relative_intensity": null, "raman_active": true, "kinetic_energy": "O 84%, P 16%", "motion": "bends P₄O₁₂ groups"}, {"frequency_cm-1": 601, "symmetry": "Ag", "relative_intensity": null, "raman_active": true, "kinetic_energy": "O 84%, P 15%", "motion": "bends P₄O₁₂ groups"}, {"frequency_cm-1": 653, "symmetry": "Bg", "relative_intensity": null, "raman_active": true, "kinetic_energy": "O 52%, P 48%", "motion": "stretches P–O symmetrically"}, {"frequency_cm-1": 671, "symmetry": "Ag", "relative_intensity": null, "raman_active": true, "kinetic_energy": "O 54%, P 46%", "motion": "stretches P–O symmetrically"}, {"frequency_cm-1": 704, "symmetry": "Au (∥ b)", "relative_intensity": 0, "raman_active": false, "kinetic_energy": "P 64%, O 35%", "motion": "stretches P–O"}, {"frequency_cm-1": 706, "symmetry": "Bu (⊥ b)", "relative_intensity": 11, "raman_active": false, "kinetic_energy": "P 64%, O 36%", "motion": "stretches P–O"}, {"frequency_cm-1": 724, "symmetry": "Bu (⊥ b)", "relative_intensity": 10, "raman_active": false, "kinetic_energy": "P 51%, O 49%", "motion": "stretches P–O"}, {"frequency_cm-1": 735, "symmetry": "Au (∥ b)", "relative_intensity": 2, "raman_active": false, "kinetic_energy": "O 53%, P 47%", "motion": "stretches P–O"}, {"frequency_cm-1": 777, "symmetry": "Ag", "relative_intensity": null, "raman_active": true, "kinetic_energy": "P 74%, O 26%", "motion": "stretches P–O"}, {"frequency_cm-1": 802, "symmetry": "Bg", "relative_intensity": null, "raman_active": true, "kinetic_energy": "P 74%, O 26%", "motion": "stretches P–O"}, {"frequency_cm-1": 908, "symmetry": "Bg", "relative_intensity": null, "raman_active": true, "kinetic_energy": "O 88%", "motion": "stretches P–O antisymmetrically"}, {"frequency_cm-1": 908, "symmetry": "Ag", "relative_intensity": null, "raman_active": true, "kinetic_energy": "O 87%", "motion": "stretches P–O antisymmetrically"}, {"frequency_cm-1": 992, "symmetry": "Bu (⊥ b)", "relative_intensity": 100, "raman_active": false, "kinetic_energy": "O 78%, P 21%", "motion": "stretches P–O"}, {"frequency_cm-1": 1007, "symmetry": "Au (∥ b)", "relative_intensity": 13, "raman_active": false, "kinetic_energy": "O 76%, P 24%", "motion": "stretches P–O"}, {"frequency_cm-1": 1017, "symmetry": "Bu (⊥ b)", "relative_intensity": 28, "raman_active": false, "kinetic_energy": "O 77%, P 23%", "motion": "stretches P–O"}, {"frequency_cm-1": 1025, "symmetry": "Au (∥ b)", "relative_intensity": 88, "raman_active": false, "kinetic_energy": "O 77%, P 23%", "motion": "stretches P–O"}, {"frequency_cm-1": 1045, "symmetry": "Ag", "relative_intensity": null, "raman_active": true, "kinetic_energy": "O 69%, P 31%", "motion": "stretches P–O"}, {"frequency_cm-1": 1053, "symmetry": "Bg", "relative_intensity": null, "raman_active": true, "kinetic_energy": "O 74%, P 26%", "motion": "stretches P–O"}, {"frequency_cm-1": 1063, "symmetry": "Ag", "relative_intensity": null, "raman_active": true, "kinetic_energy": "O 98%", "motion": "stretches P–O"}, {"frequency_cm-1": 1071, "symmetry": "Bg", "relative_intensity": null, "raman_active": true, "kinetic_energy": "O 90%", "motion": "stretches P–O"}, {"frequency_cm-1": 1092, "symmetry": "Bu (⊥ b)", "relative_intensity": 33, "raman_active": false, "kinetic_energy": "O 77%, P 23%", "motion": "stretches P–O"}, {"frequency_cm-1": 1107, "symmetry": "Au (∥ b)", "relative_intensity": 0, "raman_active": false, "kinetic_energy": "O 77%, P 23%", "motion": "stretches P–O"}, {"frequency_cm-1": 1109, "symmetry": "Bu (⊥ b)", "relative_intensity": 8, "raman_active": false, "kinetic_energy": "O 77%, P 23%", "motion": "stretches P–O"}, {"frequency_cm-1": 1111, "symmetry": "Au (∥ b)", "relative_intensity": 0, "raman_active": false, "kinetic_energy": "O 78%, P 22%", "motion": "stretches P–O"}, {"frequency_cm-1": 1132, "symmetry": "Bg", "relative_intensity": null, "raman_active": true, "kinetic_energy": "O 68%, P 32%", "motion": "stretches P–O"}, {"frequency_cm-1": 1154, "symmetry": "Ag", "relative_intensity": null, "raman_active": true, "kinetic_energy": "O 66%, P 34%", "motion": "stretches P–O"}, {"frequency_cm-1": 1255, "symmetry": "Ag", "relative_intensity": null, "raman_active": true, "kinetic_energy": "O 61%, P 39%", "motion": "stretches P–O"}, {"frequency_cm-1": 1261, "symmetry": "Au (∥ b)", "relative_intensity": 14, "raman_active": false, "kinetic_energy": "O 59%, P 41%", "motion": "stretches P–O antisymmetrically"}, {"frequency_cm-1": 1261, "symmetry": "Bu (⊥ b)", "relative_intensity": 18, "raman_active": false, "kinetic_energy": "O 60%, P 40%", "motion": "stretches P–O antisymmetrically"}, {"frequency_cm-1": 1269, "symmetry": "Bg", "relative_intensity": null, "raman_active": true, "kinetic_energy": "O 58%, P 42%", "motion": "stretches P–O antisymmetrically"}, {"frequency_cm-1": 1273, "symmetry": "Bu (⊥ b)", "relative_intensity": 85, "raman_active": false, "kinetic_energy": "O 59%, P 41%", "motion": "stretches P–O antisymmetrically"}, {"frequency_cm-1": 1296, "symmetry": "Ag", "relative_intensity": null, "raman_active": true, "kinetic_energy": "O 59%, P 41%", "motion": "stretches P–O antisymmetrically"}, {"frequency_cm-1": 1312, "symmetry": "Au (∥ b)", "relative_intensity": 32, "raman_active": false, "kinetic_energy": "O 59%, P 41%", "motion": "stretches P–O antisymmetrically"}, {"frequency_cm-1": 1318, "symmetry": "Bg", "relative_intensity": null, "raman_active": true, "kinetic_energy": "O 59%, P 41%", "motion": "stretches P–O antisymmetrically"}]}, "ground_state": {"method": "r²SCAN+U", "program": "dft", "energy_above_hull_meV_per_atom": 0, "magnetic_order": "antiferromagnetic"}, "notes_on_the_results": {"notes": ["The second strongest line, at 1025 cm⁻¹, is 88% as strong as the strongest, so a small error could make them change places.", "The Born charges, as means over directions and each element's atoms, are 2.62 for Mn, 2.42 for Fe, 3.64 for P and −1.63 for O. A line's dipole needn't follow from the mean Born charges, since their principal values run from 2.02 to 3.00 for Fe and from −3.27 to −0.92 for O."]}, "run_times": {"this_property": ["r²SCAN+U finite-difference Γ-point phonons with their ground state (72 atoms, 18 k-points, spin-polarised): 2.0 h on 16 vCPUs (Intel Xeon).", "r²SCAN+U single point with Berry-phase polarisation, 55 runs (72 atoms, 18 k-points, spin-polarised): 17 s to 3.5 min each on 16 vCPUs, summing to 81 min.", "HSE06 single point (72 atoms, 4 k-points, spin-polarised): 27 min on 16 vCPUs (Intel Xeon).", "HSE06 DFPT permittivity and Born charges with their ground state (72 atoms, 4 k-points, spin-polarised): 80 min on 32 vCPUs (Intel Xeon).", "Together these used 103 vCPU-hours."]}}